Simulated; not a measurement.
{"formula": "Y6CoNi", "space_group": "Pmc2_1", "property": "a calculation that gave no result", "of": {"calculation": "small strains"}, "method": {"name": "small strains, for the crystal as relaxed in r²SCAN", "program": "The DFT code for the ground state"}, "notes": ["The remaining notes are on the crystal's structure and ground state.", "r²SCAN puts the magnetic metals Cr, Fe and Co too low in energy beside many of their compounds, so one that has been made can seem unstable, most of all where that element is among its competing phases.", "r²SCAN can give a metal moments that are too large, or that the real one lacks, and can choose the wrong order."], "structure": {"cell": {"a": 9.695, "b": 6.326, "c": 6.875}, "sites": [["Y", "2a", 0, 0.1078, 0], ["Y", "2b", 0.5, 0.3934, 0.0826], ["Y", "4c", 0.1785, 0.4314, 0.3735], ["Y", "4c", 0.3154, 0.0721, 0.716], ["Co", "2a", 0, 0.2935, 0.6583], ["Ni", "2b", 0.5, 0.191, 0.4308]], "relaxed_in": "r²SCAN", "starting_structure": "a calculated one from the Materials Project"}, "ground_state": {"method": "r²SCAN", "program": "dft", "energy_above_hull_meV_per_atom": 17, "magnetic_order": "ferromagnetic"}, "notes_on_the_results": {"notes": ["A strained cell's electrons did not reach self-consistency."]}, "run_times": {"this_calculation": ["r²SCAN relaxation in a fixed cell for the elastic constants, 2 runs (16 atoms, 630 k-points, spin-polarised, 8 steps): 15 to 16 min each on 16 vCPUs.", "r²SCAN relaxation in a fixed cell for the elastic constants (16 atoms, 630 k-points, spin-polarised, 10 steps): 55 s on one H100 GPU.", "r²SCAN relaxation in a fixed cell for the elastic constants, with its SCF unconverged (16 atoms, 630 k-points, spin-polarised): 2.3 min on one H100 GPU.", "r²SCAN relaxation in a fixed cell for the elastic constants, with its SCF unconverged, 3 runs (16 atoms, 630 k-points, spin-polarised): 33 to 81 min each on 16 vCPUs, summing to 2.7 h.", "Together these used 51 vCPU-hours and 3.2 min of an H100."]}}